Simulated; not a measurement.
{"formula": "Ag3CrF8", "space_group": "C222", "property": "lattice thermal conductivity", "of": {"temperature_K": 300}, "method": {"name": "harmonic phonons by finite displacements in r²SCAN+U", "program": "Our DFT code for the forces and phonopy 4.13 for the interpolation, with our own scripts for the force constants and sums", "known_error": "In our tests of r²SCAN, 11 of 136 crystals with a measured structure had an imaginary mode, and in 7 crystals whose lowest mode was at 20i to 73i cm⁻¹, VASP's lay within 9 cm⁻¹ of it."}, "notes": ["Its magnetic state has less symmetry than its space group, as has any distortion that comes with it, which can split modes, and where it makes two kinds of one named point, the softer is listed.", "The electrons are smeared by 0.15 eV, which weakens any anomaly that comes from the Fermi surface.", "r²SCAN can invent an imaginary mode in a magnetic metal: in our test it gave a stable ferromagnet (hcp Co) a large one, in two programs.", "The k-points can move a metal's low modes far: in our tests a denser mesh raised one by half in one metal, and made a large imaginary one real in another.", "Wavevectors q are in the reciprocal axes of the conventional cell. After ≡ comes the shortest equivalent one.", "The remaining notes are on the crystal's structure and ground state.", "r²SCAN+U can choose the wrong magnetic order, or give one to a crystal that really has none."], "caution": "The crystal's structure or ground state is in some doubt; see the notes after the results.", "values": {"conductivity_W_per_m_K": null}, "structure": {"cell": {"a": 5.58, "b": 10.526, "c": 6.645}, "sites": [["Ag", "2a", 0, 0, 0], ["Ag", "4k", 0.25, 0.25, 0.7492], ["Cr", "2d", 0, 0, 0.5], ["F", "4g", 0, 0.1993, 0], ["F", "4h", 0, 0.1822, 0.5], ["F", "8l", 0.229, 0.0086, 0.7058]], "relaxed_in": "r²SCAN+U (U = 1 eV on Cr)", "starting_structure": "a calculated one from the Alexandria database"}, "ground_state": {"method": "r²SCAN+U", "program": "our DFT code", "energy_above_hull_meV_per_atom": 52, "magnetic_order": "antiferromagnetic"}, "notes_on_the_results": {"notes": ["No conductivity was calculated, since the Boltzmann equation needs every phonon to be real.", "There are imaginary modes at 2 of the 8 wavevectors that were calculated. The lowest calculated mode is 19i cm⁻¹ at the zone-boundary point q = (1, 0, 0) ≡ (0, 1, 0). It has 79% of its kinetic energy on Ag and 21% on F. Ag moves furthest. So the crystal, as calculated, would probably distort at 0 K, unless zero-point motion prevents it. Heat can make such a structure stable, which harmonic phonons can't show.", "The remaining notes are on the crystal's structure and ground state.", "In its magnetic order, a distortion strains the crystal by up to 1.2% and shifts atoms by up to 0.09 Å, which is averaged out in the structure that is given.", "The crystal comes out as a metal with its U, which suits insulators: a U favours moments, and an order of charges or orbitals that would open a gap can be missed."]}, "run_times": {"this_property": ["Our DFT code, r²SCAN+U single point, 231 runs (spin-polarised): from 68 s (24 atoms, 192 k-points) to 11 min (48 atoms, 240 k-points) on 16 vCPUs (AMD EPYC), summing to 18 h.", "phonopy, phonon spectrum and thermal properties from given force constants (12 atoms): 2 s on 4 vCPUs (Intel Xeon).", "phonopy, phonon density of states from given force constants (12 atoms): 2 s on 4 vCPUs (Intel Xeon).", "Together these used 294 vCPU-hours."]}}